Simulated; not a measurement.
{"material": "amorphous SiO₂/largely crystalline HfO₂ with an oxide layer of 75% Sm and 25% Ga", "family": "dipole layers between amorphous silica and largely crystalline hafnia", "design": {"dopant": "Sm", "codopant": "Ga", "share": 25}, "added_cations_1e14_per_cm2": {"Ga": 1.81, "Sm": 5.44}, "method": "Learned potentials made this structure. NEP89 quenched the two films, and PET-MAD relaxed them, and then, with every mass set to 25 u, melted the middle of the stack at 5000 K, held it at 3200 K for 4.5 ps, cooled it to 1400 K in 9 ps and then to 100 K, and relaxed it. r²SCAN in our DFT code at 500 eV (PAW, Γ point, dipole correction) then relaxed it for up to 12 steps, towards 0.12 eV/Å. Atoms tagged 0 stayed where the potentials put them, and those tagged 2 moved as one body. The undoped stacks' and crystalline oxides' values were calculated beforehand in our DFT code, with the same PAW files. A threshold shift is the vacuum step of a blank, which is the same stack with a layer of HfO₂, less this stack's. The learned potential is poor for open 4f shells, so it melted Y in place of Sm, and only the DFT relaxation tells the two apart. There Sm is trivalent, with its 4f electrons held in the core, so their levels are left out of the gap.", "check_against_measurements": "This method missed its check: for six elements, differences between mean shifts were 0.32 V off, where 0.25 was allowed and predicting no change gives 0.44. That supports a large change's direction, and not its size. The other quantities are unchecked. No measured shift was compared for Ga. No measured shift was compared for Sm.", "limits": "There is no silicon channel, gate metal or fixed charge, and the layer was put at the interface by hand. The potentials have no explicit long-range electrostatics. PET-MAD's energies favour large dipoles more than r²SCAN's do, so it probably exaggerates differences between layers. The slab's free faces can set its gap. The melt's height is fixed by an assumed volume for each oxide, which the added thickness mostly repeats.", "note": "This is one small glass. Its step scatters from glass to glass by 0.6 to 1.2 V, depending on the layer, so only the mean of many is a prediction. A state's shares are as our DFT code divides it among the atoms, and another division would give other shares.", "caution": "Some of these results are doubtful; see the notes after them.", "zero_of_the_shifts": "The blank only adds HfO₂ to HfO₂, which should shift nothing, yet its vacuum step lies 0.26 ± 0.05 V from that of the stack with no layer, for an unknown cause. So the zero of these shifts is unsure by about that much, and those from the blank were mostly more negative than the measured ones.", "threshold_shift_of_all_cells_V": {"mean": -0.354, "standard_error": 0.072, "cells": 126, "mean_from_the_stack_with_no_layer": -0.102}, "r2SCAN": {"vacuum_step_hafnia_less_silica_eV": -0.709, "slab_gap_eV": 3.976, "highest_filled_state_shares": {"O": 0.95, "Si": 0.0, "Hf": 0.04, "Sm": 0.0, "Ga": 0.0}, "lowest_empty_state_shares": {"O": 0.52, "Si": 0.01, "Hf": 0.27, "Sm": 0.06, "Ga": 0.14}, "threshold_shift_V": -0.436, "largest_force_left_eV_per_angstrom": 0.04, "dopants": {"Ga": {"effective_coordination_number": 3.91, "oxygen_bond_angstrom": 1.847, "share_of_its_oxygens_on_Si": 0.0, "share_of_its_oxygens_on_Hf": 0.75}, "Sm": {"effective_coordination_number": 5.43, "oxygen_bond_angstrom": 2.326, "share_of_its_oxygens_on_Si": 0.52, "share_of_its_oxygens_on_Hf": 0.48}}, "Si_O_Si_bridges": 42, "oxygens_on_one_Si": 13, "O_O_bonds": 0}, "structure_from_the_learned_potentials": {"cell_angstrom": [10.5, 10.5, 29.0], "elements": "O O O O O O O O O Si O O Si Si O Si Si Si O O O O O O O Si O O O O O Si O O O O O O O O O O Si Si Si O Si O O O Si O O O Si Si O O Si Si Si O Si O Si Si O O Si O Si Si O Hf O O Hf Hf Hf O O Hf Hf O O O O Hf O O O O Hf Hf Hf Hf Hf O O O O Hf Hf O O O Hf O Hf O O O Hf Hf O O Hf O O Hf O Hf O O O Hf Hf O O O O O O Hf O O O O O O O O O O O O O Sm Ga O Sm O Sm Sm O O Sm O Sm O Ga O O O", "tags": "01101110110101000101001000100111001000011100110111111101000100000100111121112212122111121122111111222112222212221121222222121221111122122212111111111111111111111111", "positions_angstrom": [[2.528, 2.356, 8.03], [2.522, 7.974, 11.272], [8.948, 9.742, 11.064], [9.384, 2.866, 5.757], [2.372, 2.401, 12.524], [9.54, 2.606, 10.967], [1.008, 10.228, 14.735], [5.701, 1.542, 8.415], [4.228, 1.768, 10.649], [1.547, 8.203, 10.021], [9.777, 0.232, 6.026], [0.328, 4.043, 12.288], [1.121, 2.605, 8.804], [10.237, 0.547, 14.088], [4.651, 5.591, 5.487], [5.046, 5.304, 8.641], [5.757, 1.38, 6.802], [10.024, 9.354, 9.942], [10.267, 6.33, 7.842], [7.463, 2.559, 13.855], [6.161, 8.542, 8.144], [0.676, 4.146, 8.647], [4.622, 7.93, 12.771], [8.3, 8.687, 6.475], [2.06, 7.514, 8.628], [2.782, 2.344, 6.411], [3.384, 10.306, 12.26], [6.246, 7.569, 5.701], [6.214, 5.723, 7.609], [10.469, 7.774, 10.223], [1.119, 9.81, 9.941], [9.407, 4.145, 11.392], [2.756, 3.814, 5.723], [6.211, 10.37, 6.328], [6.615, 2.512, 11.129], [10.495, 1.789, 7.962], [9.468, 9.701, 8.481], [2.093, 6.323, 6.318], [4.251, 1.66, 6.189], [4.639, 9.083, 10.27], [1.382, 2.157, 10.312], [6.946, 7.961, 10.709], [6.706, 8.83, 6.647], [8.045, 3.649, 6.343], [3.852, 8.848, 11.693], [5.584, 4.404, 12.875], [3.29, 5.213, 6.306], [8.027, 7.924, 12.974], [0.167, 1.151, 12.671], [5.029, 6.577, 9.666], [3.676, 1.424, 12.155], [5.389, 3.97, 9.484], [6.627, 10.081, 12.309], [8.039, 4.512, 12.266], [1.117, 7.121, 7.356], [6.815, 3.373, 12.517], [1.428, 1.684, 5.762], [7.371, 4.934, 5.515], [9.78, 4.975, 8.608], [0.654, 2.427, 11.755], [6.162, 5.963, 6.004], [6.855, 2.518, 6.366], [9.676, 9.382, 6.91], [8.59, 4.231, 7.783], [10.389, 1.69, 6.33], [5.715, 8.075, 9.616], [3.717, 4.89, 7.836], [0.492, 8.458, 6.665], [7.702, 9.023, 11.806], [9.31, 5.188, 10.147], [5.505, 2.389, 9.868], [6.011, 5.548, 15.97], [3.487, 9.108, 23.513], [1.816, 1.198, 16.072], [8.779, 5.38, 18.085], [3.539, 5.584, 19.456], [1.738, 2.708, 23.083], [1.739, 7.957, 23.08], [10.446, 4.225, 18.216], [6.99, 6.668, 23.449], [1.478, 5.468, 17.526], [3.487, 5.293, 21.982], [5.238, 7.956, 23.081], [10.39, 2.804, 19.644], [8.841, 10.291, 14.194], [10.278, 1.795, 15.212], [6.901, 5.548, 19.856], [10.492, 0.043, 21.982], [8.686, 2.829, 17.56], [3.363, 2.764, 19.385], [10.486, 3.858, 23.506], [5.237, 9.423, 21.693], [1.687, 1.649, 19.427], [5.195, 1.746, 19.374], [5.226, 6.982, 19.344], [8.744, 3.166, 15.557], [7.054, 4.216, 18.292], [6.976, 8.098, 19.61], [10.489, 6.669, 23.449], [3.49, 1.418, 23.455], [1.739, 4.172, 21.691], [6.91, 9.523, 17.976], [3.564, 9.544, 18.1], [8.741, 9.427, 21.689], [1.74, 1.446, 21.501], [8.742, 6.698, 21.495], [8.738, 2.706, 23.076], [10.489, 9.11, 23.507], [8.702, 1.533, 19.407], [6.986, 3.857, 23.502], [5.235, 1.444, 21.495], [6.99, 1.417, 23.446], [8.666, 6.998, 19.275], [1.874, 6.865, 19.172], [5.238, 6.695, 21.497], [8.869, 0.076, 17.933], [5.237, 2.707, 23.076], [8.738, 4.175, 21.688], [8.744, 1.447, 21.493], [10.488, 5.292, 21.981], [1.741, 6.694, 21.498], [6.989, 0.04, 21.98], [10.468, 0.304, 19.94], [3.488, 3.86, 23.509], [1.404, 2.708, 17.608], [6.987, 5.292, 21.981], [3.488, 0.042, 21.986], [0.181, 5.535, 19.798], [5.179, 8.354, 17.807], [1.462, 0.141, 17.904], [5.377, 3.167, 17.889], [3.393, 0.294, 19.797], [1.741, 9.421, 21.689], [8.74, 7.959, 23.077], [7.015, 0.282, 19.786], [3.488, 6.667, 23.453], [10.489, 1.418, 23.453], [5.236, 4.173, 21.686], [7.091, 2.784, 19.697], [6.989, 9.108, 23.506], [5.216, 0.383, 17.939], [10.105, 4.483, 15.871], [8.317, 8.013, 17.491], [0.024, 8.019, 19.144], [6.629, 6.657, 14.968], [2.294, 7.991, 17.392], [3.45, 8.11, 19.663], [8.421, 8.253, 15.26], [0.813, 5.848, 15.692], [2.261, 5.907, 14.623], [3.414, 4.057, 17.526], [6.874, 9.759, 15.907], [6.304, 6.554, 12.743], [2.168, 8.332, 15.239], [2.953, 2.719, 15.588], [5.847, 5.863, 17.585], [6.444, 0.504, 14.158], [3.208, 10.209, 16.088], [3.468, 4.002, 13.952], [4.736, 1.809, 13.33], [10.399, 9.682, 18.452], [0.093, 7.526, 15.443], [4.582, 4.937, 15.598], [7.147, 4.341, 16.056]]}, "structure_after_r2SCAN": {"cell_angstrom": [10.5, 10.5, 29.0], "elements": "O O O O O O O O O Si O O Si Si O Si Si Si O O O O O O O Si O O O O O Si O O O O O O O O O O Si Si Si O Si O O O Si O O O Si Si O O Si Si Si O Si O Si Si O O Si O Si Si O Hf O O Hf Hf Hf O O Hf Hf O O O O Hf O O O O Hf Hf Hf Hf Hf O O O O Hf Hf O O O Hf O Hf O O O Hf Hf O O Hf O O Hf O Hf O O O Hf Hf O O O O O O Hf O O O O O O O O O O O O O Sm Ga O Sm O Sm Sm O O Sm O Sm O Ga O O O", "tags": "01101110110101000101001000100111001000011100110111111101000100000100111121112212122111121122111111222112222212221121222222121221111122122212111111111111111111111111", "positions_angstrom": [[2.528, 2.356, 8.03], [2.474, 7.914, 11.257], [8.92, 9.792, 11.018], [9.384, 2.866, 5.757], [2.254, 2.292, 12.445], [9.538, 2.627, 10.807], [0.992, 10.211, 14.522], [5.701, 1.542, 8.415], [4.162, 1.772, 10.565], [1.511, 8.186, 10.011], [9.777, 0.232, 6.026], [0.298, 3.983, 12.242], [1.121, 2.605, 8.804], [10.188, 0.51, 13.937], [4.651, 5.591, 5.487], [5.046, 5.304, 8.641], [5.757, 1.38, 6.802], [10.016, 9.367, 9.939], [10.267, 6.33, 7.842], [7.426, 2.509, 13.726], [6.161, 8.542, 8.144], [0.676, 4.146, 8.647], [4.473, 7.948, 12.824], [8.3, 8.687, 6.475], [2.06, 7.514, 8.628], [2.782, 2.344, 6.411], [3.283, 10.278, 12.168], [6.246, 7.569, 5.701], [6.214, 5.723, 7.609], [10.433, 7.779, 10.218], [1.118, 9.798, 9.938], [9.398, 4.131, 11.331], [2.756, 3.814, 5.723], [6.211, 10.37, 6.328], [6.618, 2.416, 11.04], [10.495, 1.789, 7.962], [9.468, 9.701, 8.481], [2.093, 6.323, 6.318], [4.251, 1.66, 6.189], [4.593, 9.044, 10.256], [1.379, 2.096, 10.27], [6.954, 7.968, 10.614], [6.706, 8.83, 6.647], [8.045, 3.649, 6.343], [3.785, 8.823, 11.662], [5.559, 4.341, 12.659], [3.29, 5.213, 6.306], [8.104, 7.83, 12.792], [0.036, 1.083, 12.489], [5.017, 6.567, 9.676], [3.587, 1.386, 12.05], [5.381, 3.971, 9.482], [6.558, 9.959, 12.26], [8.025, 4.451, 12.189], [1.117, 7.121, 7.356], [6.797, 3.31, 12.405], [1.428, 1.684, 5.762], [7.371, 4.934, 5.515], [9.78, 4.975, 8.608], [0.6, 2.372, 11.674], [6.162, 5.963, 6.004], [6.855, 2.518, 6.366], [9.676, 9.382, 6.91], [8.59, 4.231, 7.783], [10.389, 1.69, 6.33], [5.691, 8.073, 9.592], [3.717, 4.89, 7.836], [0.492, 8.458, 6.665], [7.71, 9.0, 11.741], [9.314, 5.227, 10.135], [5.476, 2.376, 9.836], [6.001, 5.512, 15.761], [3.487, 9.065, 23.267], [1.814, 1.179, 15.843], [8.775, 5.33, 17.857], [3.521, 5.547, 19.268], [1.738, 2.664, 22.836], [1.738, 7.913, 22.834], [10.446, 4.182, 17.999], [6.99, 6.624, 23.203], [1.441, 5.461, 17.306], [3.487, 5.249, 21.736], [5.238, 7.912, 22.835], [10.392, 2.765, 19.423], [8.794, 10.262, 14.055], [10.264, 1.778, 15.017], [6.897, 5.491, 19.616], [10.491, -0.0, 21.736], [8.699, 2.796, 17.33], [3.388, 2.702, 19.14], [10.486, 3.815, 23.26], [5.237, 9.38, 21.447], [1.7, 1.597, 19.186], [5.214, 1.693, 19.133], [5.216, 6.932, 19.13], [8.747, 3.16, 15.348], [7.057, 4.16, 18.07], [6.972, 8.027, 19.427], [10.489, 6.625, 23.203], [3.489, 1.375, 23.209], [1.738, 4.129, 21.445], [6.92, 9.447, 17.832], [3.588, 9.499, 17.857], [8.74, 9.384, 21.443], [1.74, 1.402, 21.255], [8.741, 6.654, 21.248], [8.738, 2.662, 22.829], [10.489, 9.067, 23.26], [8.72, 1.498, 19.166], [6.985, 3.813, 23.256], [5.235, 1.4, 21.249], [6.989, 1.374, 23.2], [8.692, 6.923, 19.078], [1.877, 6.854, 18.944], [5.238, 6.652, 21.251], [8.881, 0.043, 17.685], [5.236, 2.663, 22.83], [8.737, 4.132, 21.441], [8.744, 1.404, 21.247], [10.487, 5.248, 21.734], [1.74, 6.651, 21.251], [6.988, -0.003, 21.734], [10.478, 0.255, 19.689], [3.488, 3.816, 23.262], [1.394, 2.67, 17.388], [6.987, 5.249, 21.734], [3.488, -0.002, 21.74], [0.162, 5.503, 19.565], [5.193, 8.286, 17.598], [1.472, 0.088, 17.652], [5.436, 3.05, 17.607], [3.388, 0.245, 19.549], [1.741, 9.377, 21.443], [8.739, 7.915, 22.831], [7.034, 0.241, 19.557], [3.488, 6.624, 23.206], [10.488, 1.374, 23.206], [5.236, 4.13, 21.44], [7.108, 2.741, 19.474], [6.988, 9.065, 23.26], [5.24, 0.313, 17.723], [10.098, 4.483, 15.615], [8.377, 7.975, 17.367], [0.059, 7.988, 18.924], [6.609, 6.662, 14.811], [2.368, 7.934, 17.136], [3.446, 8.083, 19.439], [8.477, 8.189, 15.098], [0.808, 5.862, 15.513], [2.224, 5.905, 14.396], [3.447, 4.066, 17.286], [6.857, 9.645, 15.804], [6.245, 6.526, 12.579], [2.302, 8.303, 14.895], [2.907, 2.72, 15.35], [5.77, 5.765, 17.374], [6.302, 0.466, 14.141], [3.267, 10.252, 15.85], [3.355, 4.046, 13.663], [4.651, 1.805, 13.183], [10.402, 9.634, 18.197], [0.166, 7.541, 15.254], [4.594, 4.933, 15.31], [7.159, 4.341, 15.832]]}, "notes_on_the_results": {"known_limit": "Where our DFT code holds a lanthanide's 4f shell in the core, it uses pslibrary's PAW files with an added f projector. That projector was set by agreement with VASP, so a repeat in VASP isn't wholly independent. "}, "run_times": ["melt and quench of 2 cells with the learned potential PET-MAD, 64 runs (164 atoms): 3,313 to 5,301 s each on 4 vCPUs (AMD EPYC, Intel Xeon).", "r²SCAN relaxation in our DFT code, 128 runs (164 atoms): 157 to 1,051 s each on 16 vCPUs (AMD EPYC, Intel Xeon).", "HSE06 single point in our DFT code, 4 runs (164 atoms): 526 to 1,251 s each on 16 vCPUs (AMD EPYC, Intel Xeon)."]}